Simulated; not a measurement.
{"formula": "KIF6", "space_group": "R-3", "property": "electric field gradients and quadrupole couplings", "method": {"name": "r²SCAN", "program": "dft", "known_error": "In our tests on 74 crystals, 83 quadrupole couplings of various elements lay typically 10% from the measured ones, and within 25% four times in five, though small ones can be far off."}, "notes": ["The gradients are for atoms at rest. Vzz is the tensor's principal value of largest size. A coupling is the size of eQVzz/h, for the isotope's tabulated quadrupole moment Q (Stone, IAEA, INDC(NDS)-0833, 2021).", "Spin–orbit coupling is left out, which can move the gradients at and beside I. In our tests it moved some heavy elements' by next to nothing, and Bi's in Bi₂Se₃ by over half.", "The remaining notes are on the crystal's structure and ground state.", "The gap of a halide in r²SCAN is typically 25 to 35% too narrow, by our tests.", "With spin–orbit coupling a gap in r²SCAN is usually too narrow, so it needn't be nearer the real one than the gap without."], "values": {"sites": {"K": {"Vzz_1e21_V_per_m2": 1.34, "asymmetry": 0.0, "isotope": "39K", "quadrupole_coupling_size_MHz": 1.96, "highest_NQR_line_MHz": 0.979}, "I": {"Vzz_1e21_V_per_m2": -0.02, "asymmetry": 0.0, "Vzz_axis": "along c", "isotope": "127I", "quadrupole_coupling_size_MHz": 0.333, "highest_NQR_line_MHz": 0.1}, "F": {"Vzz_1e21_V_per_m2": 13.2, "asymmetry": 0.1}}}, "structure": {"cell": {"a": 7.551, "c": 7.584}, "sites": [["K", "3a", 0, 0, 0], ["I", "3b", 0, 0, 0.5], ["F", "18f", 0.0602, 0.2336, 0.6602]], "relaxed_in": "r²SCAN", "starting_structure": "a calculated one from the Open Quantum Materials Database"}, "ground_state": {"method": "r²SCAN", "program": "dft", "energy_above_hull_meV_per_atom": 29, "magnetic_order": "none"}, "notes_on_the_results": {"notes": ["By Löwdin's projections, I's p orbital along the axis of Vzz holds 0.75 electrons, and the two across it 0.75 each on average. These counts move charge from anions to cations, so they compare only between sites with like neighbours, and to about 0.03 electron. In our tests an imbalance of under 0.2 electron followed the gradient poorly.", "The remaining notes are on the crystal's structure and ground state.", "Another structure of this formula, one built by analogy with a form of KAuF₆, in space group P1, lies 25 meV per atom below the crystal."]}, "run_times": {"this_property": ["r²SCAN single point with electric field gradients (8 atoms, 320 k-points): 15 s on 4 vCPUs (Intel Xeon).", "r²SCAN single point (8 atoms, 320 k-points): 9 s on 4 vCPUs (Intel Xeon).", "Together these used 96 vCPU-seconds."]}}